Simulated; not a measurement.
{"formula": "BaHBr", "space_group": "P4/nmm", "property": "band gap under pressure", "method": {"name": "r²SCAN+rVV10, from cells of slightly less and more volume with the shape and atoms relaxed, at 0 K", "program": "dft", "known_error": "In our tests of r²SCAN on nine mostly stiff crystals without moments, the gap's dE/d ln V was on average 1.0 eV from the measured one and its dE/dP 7 meV per GPa, though a soft crystal's error per GPa can be many times that."}, "notes": ["The remaining notes are on the crystal's structure and ground state.", "The gap in r²SCAN+rVV10 is typically 20 to 30% too narrow, by our tests."], "values": {"gap_slope_with_pressure_meV_per_GPa": -92.4, "gap_slope_with_log_volume_eV": 3.15, "least_direct_gap_slope_with_log_volume_eV": 3.15, "hydrostatic_bulk_modulus_GPa": 34.1}, "structure": {"origin_choice": 2, "cell": {"a": 4.52, "c": 7.32}, "sites": [["Ba", "2c", 0.25, 0.25, 0.1943], ["H", "2a", 0.75, 0.25, 0], ["Br", "2c", 0.25, 0.25, 0.6568]], "relaxed_in": "r²SCAN+rVV10", "starting_structure": "a measured one from the Crystallography Open Database"}, "ground_state": {"method": "r²SCAN+rVV10", "program": "dft", "energy_above_hull_meV_per_atom": 0, "band_gap_eV": 3.43, "magnetic_order": "none"}, "notes_on_the_results": {"notes": ["With 2% less and more volume (steps of 0.02 in ln V), and the shape and atoms relaxed, the pressure changes by +0.71 and −0.65 GPa, which is a bulk modulus of 34.1 GPa. Each 1% of volume changes a by 0.26% and c by 0.49%.", "The r²SCAN+rVV10 gap changes by −64 meV when squeezed and by +62 meV when stretched, so dE/d ln V is 3.15 eV and dE/dP is −92.4 meV per GPa.", "The gap stays direct, so the least direct gap has nearly the same slope."]}, "run_times": {"this_property": ["r²SCAN+rVV10 relaxation in a fixed cell, 5 runs (6 atoms, 256 k-points): from 8 s (1 step) to 16 s (4 steps) on 4 vCPUs (AMD EPYC), summing to 58 s.", "r²SCAN+rVV10 single point with band energies, 3 runs (6 atoms, bands at 24 k-points): from 6 s to 7 s (both of those: 64 k-points) on 4 vCPUs (AMD EPYC), summing to 19 s.", "Together these used 5.1 vCPU-minutes."]}}